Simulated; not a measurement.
{"formula": "La2Ir5Ga2", "space_group": "R-3m", "property": "Mössbauer parameters", "of": {"nucleus": "193Ir"}, "method": {"name": "r²SCAN", "program": "dft", "known_error": "These runs use's own PAW data, which differ from the ground state's."}, "notes": ["Spin–orbit coupling is left out, which can move the gradients at and beside Ir. In our tests it moved some heavy elements' by next to nothing, and Bi's in Bi₂Se₃ by over half.", "Where the asymmetry is near 1, the signs and Vzz's axis say little."], "structure": {"cell": {"a": 5.577, "c": 36.324}, "sites": [["La", "6c", 0, 0, 0.3527], ["La", "6c", 0, 0, 0.4504], ["Ir", "3a", 0, 0, 0], ["Ir", "9d", 0.5, 0, 0.5], ["Ir", "18h", 0.165, 0.835, 0.7248], ["Ga", "6c", 0, 0, 0.112], ["Ga", "6c", 0, 0, 0.2202]], "relaxed_in": "r²SCAN", "starting_structure": "a guess, made by putting other elements into another crystal's structure, and relaxing or resizing it with learned potentials"}, "values": {"sites": {"Ir1": {"isomer_shift_mm_per_s": 1.25, "quadrupole_splitting_mm_per_s": -2.79, "Vzz_1e21_V_per_m2": -18.1, "asymmetry": 0, "Vzz_axis": "along c"}, "Ir2": {"isomer_shift_mm_per_s": -0.07, "quadrupole_splitting_mm_per_s": 3.01, "Vzz_1e21_V_per_m2": 17.7, "asymmetry": 0.82, "Vzz_axis": "along c"}, "Ir3": {"isomer_shift_mm_per_s": 0.51, "quadrupole_splitting_mm_per_s": -3.38, "Vzz_1e21_V_per_m2": -21.7, "asymmetry": 0.23, "Vzz_axis": "at 56° to its shortest bond (to Ga)"}}, "mean_isomer_shift_mm_per_s": 0.41}, "ground_state": {"method": "r²SCAN", "program": "dft", "energy_above_hull_meV_per_atom": 0, "magnetic_order": "none"}, "notes_on_the_results": {"notes": ["The parameters are for atoms at rest. Velocities are for the γ ray of 73 keV. The splitting has the sign of eQVzz, for the ground level's tabulated quadrupole moment Q of +751 mb (Stone, IAEA, INDC(NDS)-0833, 2021). A site's number counts its element's sites in the structure's order.", "By Löwdin's projections in the DFT code, Ir1's d orbitals hold 7.84 electrons, and dxy + dx²−y² − (dxz + dyz)/2 − dz² is +0.31, with z along the axis of Vzz; Ir2's d orbitals hold 8.06 electrons, and dxy + dx²−y² − (dxz + dyz)/2 − dz² is −0.07, with z along the axis of Vzz; Ir3's d orbitals hold 8.02 electrons, and dxy + dx²−y² − (dxz + dyz)/2 − dz² is +0.24, with z along the axis of Vzz. These counts move charge from anions to cations, so they compare only between sites with like neighbours, and to about 0.03 electron. A positive imbalance makes Vzz more positive, but uneven p orbitals, which aren't counted, often outweigh it.", "The isomer shift is against Ir metal, from the density at the nucleus by a straight line that is fitted to the measured shifts of 7 sites. So few sites make the known error itself unsure, and five of them are complex ions, which we calculated in salts of our own choice."]}, "run_times": {"this_property": ["r²SCAN single point with electric field gradients (18 atoms, 722 k-points): 2.1 min on 4 vCPUs (Intel Xeon).", "r²SCAN single point with electric field gradients on a coarser k-mesh as a check (18 atoms, 338 k-points): 90 s on 4 vCPUs (Intel Xeon).", "r²SCAN single point (18 atoms, 338 k-points): 26 s on 16 vCPUs (AMD EPYC).", "Together these used 21 vCPU-minutes."]}}